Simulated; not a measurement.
{"formula": "CuN3", "space_group": "I4_1/amd", "property": "an insulator's quasiparticle gap, with spin–orbit coupling", "method": {"name": "G₀W₀ with spin–orbit coupling, starting from the crystal as relaxed in r²SCAN", "program": "dft", "run_in": "G₀W₀ with spin–orbit coupling", "as_run": ["G₀W₀ from r²SCAN, by the DFT code, on the structure that r²SCAN relaxed in the DFT code, with the screening's full dependence on frequency and without phonons. Each band edge is then moved as spin–orbit coupling moves it in r²SCAN."], "by_quantity": ["band gap, least direct gap: G₀W₀ from r²SCAN, plus r²SCAN's shift by spin–orbit coupling"], "in_general": "One step of many-body perturbation theory corrects the band edges, usually r²SCAN's. With elements beyond Ni, each then moves as spin–orbit coupling moves it in r²SCAN. Excitons and phonons are left out. On 23 heavy-atom crystals it missed measured gaps by 0.2 eV on average and 0.9 at worst, mostly too wide. Beyond those, CsF's was 0.8 too narrow. Those tests extrapolated the basis, where this calculation takes the DFT code's correction for it, and their errors needn't hold where compact d or f levels form a band edge. The DFT code calculates the quasiparticle levels, and r²SCAN's with and without the coupling. Our own scripts extrapolate the first in k-points, apply the DFT code's correction for the incomplete basis, interpolate them onto the crystal's denser bands, and add the coupling's effect.", "caveats": ["No parameter was fitted to measurement, but r²SCAN is G₀W₀'s usual start here because it came nearest to measured gaps in tests, which may have included this crystal."]}, "notes": ["G₀W₀ from r²SCAN, by the DFT code, on the structure that r²SCAN relaxed in the DFT code, with the screening's full dependence on frequency and without phonons. Each band edge is then moved as spin–orbit coupling moves it in r²SCAN."], "caution": "Some of these results are doubtful; see the notes after them.", "values": {"band_gap_by_G₀W₀_plus_r²SCAN's_shift_by_spin–orbit_coupling_in_eV": 2.78, "least_direct_gap_by_G₀W₀_plus_r²SCAN's_shift_by_spin–orbit_coupling_in_eV": 2.78, "excess_of_the_least_direct_gap_over_the_band_gap_by_G₀W₀_plus_r²SCAN's_shift_by_spin–orbit_coupling_in_eV": 0}, "structure": {"origin_choice": 2, "cell": {"a": 8.355, "c": 5.779}, "sites": [["Cu", "8c", 0, 0, 0], ["N", "8d", 0, 0, 0.5], ["N", "16h", 0, 0.0562, 0.6864]], "relaxed_in": "r²SCAN", "starting_structure": "a measured one from the Crystallography Open Database"}, "notes_on_the_results": {"notes": ["Band gap in G₀W₀, with spin–orbit coupling: 2.78 eV, direct, at Γ. Without the coupling the band gap is 2.79 eV. The steps and the error that follow are of that gap.", "In r²SCAN, G₀W₀'s two edge states lie 1.38 eV apart. With bare exact exchange in place of r²SCAN's exchange and correlation they would lie 10.4 eV apart, so screening takes back 7.6 eV. The quasiparticles' weights Z are 0.69 at the top and 0.77 at the bottom.", "Convergence: 81 k-points, with the screening and the empty bands cut off at 100 eV, give an unconverged 2.34 eV between the final edge states. Extrapolating the mesh, from 45 and 81 points, changes that by 0.00 eV. The DFT code's own correction for the incomplete basis, taken from two further runs on that finer mesh, one without it and one with it and with the program's own choice of bands and screening cutoff, changes those states' separation by +0.46 eV. The numerical error is about ±0.25 eV, mostly from the basis. That error's share from the basis isn't measured for this crystal, but is taken as 40% of the correction, and at least 0.25 eV.", "G₀W₀ more than doubles r²SCAN's gap, so it depends more than usual on that start. In our tests on 14 such crystals (with an extrapolated basis), a start from HSE06 gave 0.1 to 1.3 eV more, with a median of 0.45. The compact d levels of Cu converge very slowly with the basis in GW, so where they form a band edge, the gap rests on the DFT code's correction for that basis, and may be off by a few tenths of an eV."], "on_the_method": {"caveats": ["The compact d levels of Cu converge very slowly with the basis in GW, so where they form a band edge, the gap rests on the DFT code's correction for that basis, and may be off by a few tenths of an eV.", "The numerical error is about ±0.25 eV, mostly from the basis. That error's share from the basis isn't measured for this crystal, but is taken as 40% of the correction, and at least 0.25 eV.", "G₀W₀ more than doubles r²SCAN's gap, so it depends more than usual on that start. In our tests on 14 such crystals (with an extrapolated basis), a start from HSE06 gave 0.1 to 1.3 eV more, with a median of 0.45."], "uncertainty_of_the_calculation": {"band gap": "0.25 eV"}}}, "run_times": {"this_calculation": ["G₀W₀@r²SCAN quasiparticle energies with their ground state, 2 runs (16 atoms, 526 bands, 100 eV screening cutoff): 2.3 min (45 k-points) and 11 min (81 k-points) on 16 vCPUs.", "G₀W₀@r²SCAN quasiparticle energies without the basis correction, with their ground state (16 atoms, 81 k-points, 526 bands, 100 eV screening cutoff): 87 s on 16 vCPUs (Intel Xeon).", "G₀W₀@r²SCAN quasiparticle energies with the basis correction, with their ground state (16 atoms, 81 k-points, 345 bands, 100 eV screening cutoff): 1.7 min on 16 vCPUs (Intel Xeon).", "r²SCAN single point with band energies (16 atoms, 45 k-points, bands at 20 k-points): 10 s on 4 vCPUs (Intel Xeon).", "r²SCAN+SOC single point with band energies (16 atoms, 45 k-points, with a search for the band edges over many further k-points): 37 s on 16 vCPUs (AMD EPYC).", "Together these used 4.5 vCPU-hours."]}}